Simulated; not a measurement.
{"material": "amorphous SiO₂/largely crystalline HfO₂ with an oxide layer of 50% Mg and 50% Th", "family": "dipole layers between amorphous silica and largely crystalline hafnia", "design": {"dopant": "Th", "codopant": "Mg", "share": 50}, "added_cations_1e14_per_cm2": {"Mg": 3.63, "Th": 3.63}, "method": "Learned potentials made this structure. NEP89 quenched the two films, and PET-MAD relaxed them, and then, with every mass set to 25 u, melted the middle of the stack at 5000 K, held it at 3200 K for 4.5 ps, cooled it to 1400 K in 9 ps and then to 100 K, and relaxed it. r²SCAN at 500 eV (PAW, Γ point, dipole correction) then relaxed it for up to 12 steps, towards 0.12 eV/Å. Atoms tagged 0 stayed where the potentials put them, and those tagged 2 moved as one body. The undoped stacks' and crystalline oxides' values were calculated beforehand in the DFT code, with the same PAW files. A threshold shift is the vacuum step of a blank, which is the same stack with a layer of HfO₂, less this stack's.", "check_against_measurements": "This method missed its check: for six elements, differences between mean shifts were 0.32 V off, where 0.25 was allowed and predicting no change gives 0.44. That supports a large change's direction, and not its size. The other quantities are unchecked. No measured shift was compared for Th.", "limits": "There is no silicon channel, gate metal or fixed charge, and the layer was put at the interface by hand. The potentials have no explicit long-range electrostatics. PET-MAD's energies favour large dipoles more than r²SCAN's do, so it probably exaggerates differences between layers. The slab's free faces can set its gap. The melt's height is fixed by an assumed volume for each oxide, which the added thickness mostly repeats.", "note": "This is one small glass. Its step scatters from glass to glass by 0.6 to 1.2 V, depending on the layer, so only the mean of many is a prediction. A state's shares are as the DFT code divides it among the atoms, and another division would give other shares.", "zero_of_the_shifts": "The blank only adds HfO₂ to HfO₂, which should shift nothing, yet its vacuum step lies 0.26 ± 0.05 V from that of the stack with no layer, for an unknown cause. So the zero of these shifts is unsure by about that much, and those from the blank were mostly more negative than the measured ones.", "threshold_shift_of_all_cells_V": {"mean": -0.279, "standard_error": 0.066, "cells": 128, "mean_from_the_stack_with_no_layer": -0.014}, "r2SCAN": {"vacuum_step_hafnia_less_silica_eV": -1.186, "slab_gap_eV": 3.926, "highest_filled_state_shares": {"O": 0.94, "Si": 0.04, "Hf": 0.0, "Th": 0.0, "Mg": 0.01}, "lowest_empty_state_shares": {"O": 0.49, "Si": 0.01, "Hf": 0.13, "Th": 0.36, "Mg": 0.01}, "threshold_shift_V": -0.813, "largest_force_left_eV_per_angstrom": 0.086, "dopants": {"Mg": {"effective_coordination_number": 4.43, "oxygen_bond_angstrom": 2.003, "share_of_its_oxygens_on_Si": 0.59, "share_of_its_oxygens_on_Hf": 0.35}, "Th": {"effective_coordination_number": 5.48, "oxygen_bond_angstrom": 2.336, "share_of_its_oxygens_on_Si": 0.53, "share_of_its_oxygens_on_Hf": 0.42}}, "Si_O_Si_bridges": 42, "oxygens_on_one_Si": 12, "O_O_bonds": 0}, "HSE06_on_that_structure": {"vacuum_step_hafnia_less_silica_eV": -1.267, "slab_gap_eV": 5.06}, "structure_from_the_learned_potentials": {"cell_angstrom": [10.5, 10.5, 29.0], "elements": "O O O O Si O O Si O O O Si O O Si O O Si O O O O O O O O O O Si O Si O Si O O Si O Si O O O O Si O Si O O Si O O Si Si Si O O Si O O O O O Si Si O Si Si O Si Si Si O O O O O O O O O O O Hf Hf O Hf Hf O O O O O O O O O O O O O Hf O Hf O Hf O O O Hf O O O O Hf O O O O O Hf O Hf O Hf Hf Hf Hf Hf Hf Hf Hf O O O Hf Hf O O Hf O O O Hf O Hf O O O Th O Th O O Mg Mg O Mg O Mg Th O O O Th O", "tags": "10111101010011110011001101001001100010001001010101010111000000010100100111211111222121211122212122222212121112221111221211211111212212222222111211111111111111111111", "positions_angstrom": [[5.012, 2.616, 9.466], [8.316, 8.392, 5.599], [6.991, 0.992, 10.052], [2.481, 0.986, 12.269], [1.908, 2.304, 11.503], [9.434, 4.854, 12.769], [6.318, 6.711, 5.421], [4.551, 3.763, 10.528], [1.421, 1.264, 5.675], [1.438, 9.69, 9.602], [6.534, 1.057, 6.1], [5.37, 5.598, 6.112], [4.536, 0.492, 10.753], [4.247, 5.144, 9.754], [9.957, 8.971, 13.328], [0.656, 3.008, 12.25], [9.181, 1.003, 5.741], [1.27, 0.757, 8.972], [6.774, 9.553, 12.368], [4.354, 9.942, 13.372], [0.269, 9.429, 5.875], [5.67, 9.144, 5.907], [9.381, 7.845, 12.191], [3.2, 7.541, 9.09], [2.613, 5.385, 7.716], [6.985, 6.61, 11.613], [7.86, 4.992, 8.277], [8.038, 2.604, 7.457], [5.906, 5.66, 12.459], [3.978, 0.631, 5.876], [2.709, 4.539, 6.331], [9.189, 6.302, 10.176], [2.246, 8.346, 10.16], [3.137, 3.019, 6.629], [5.168, 0.045, 8.173], [8.206, 8.943, 8.5], [1.203, 1.855, 10.101], [0.126, 0.5, 6.258], [1.202, 4.577, 5.739], [2.591, 0.856, 8.045], [1.481, 7.239, 11.038], [9.595, 8.329, 7.921], [6.825, 8.054, 6.182], [4.502, 6.455, 12.63], [2.78, 1.459, 6.544], [3.15, 3.308, 11.254], [8.992, 4.563, 5.937], [8.268, 7.391, 11.049], [10.44, 6.802, 5.947], [1.067, 9.02, 13.456], [10.389, 5.257, 6.42], [3.674, 10.421, 11.949], [3.793, 6.082, 8.556], [9.533, 8.255, 14.725], [9.474, 3.802, 10.276], [5.993, 9.721, 13.721], [3.939, 5.173, 5.444], [8.042, 10.459, 7.934], [7.034, 8.044, 7.811], [0.086, 0.824, 7.87], [4.993, 6.322, 7.513], [9.786, 8.22, 6.306], [7.77, 4.099, 6.927], [8.113, 8.728, 10.106], [9.235, 4.966, 9.146], [5.508, 1.014, 9.546], [6.305, 4.276, 6.269], [5.329, 0.082, 6.55], [9.582, 3.484, 11.919], [7.97, 1.132, 6.822], [10.423, 5.112, 8.054], [3.162, 8.969, 11.408], [9.819, 5.326, 17.858], [8.233, 6.747, 16.109], [5.68, 7.029, 23.525], [9.824, 7.009, 19.905], [1.852, 3.582, 19.758], [1.1, 6.068, 13.635], [4.546, 10.488, 19.896], [1.725, 9.229, 17.539], [8.442, 1.778, 21.763], [1.722, 8.775, 23.151], [4.309, 0.026, 22.052], [1.828, 0.032, 19.759], [9.556, 3.528, 22.052], [5.853, 5.274, 19.448], [5.72, 5.272, 21.569], [7.082, 6.994, 19.746], [7.013, 10.424, 19.424], [7.216, 5.27, 17.841], [8.122, 7.024, 23.578], [2.87, 0.025, 23.576], [3.193, 5.276, 21.764], [8.579, 2.33, 12.462], [0.429, 7.028, 23.523], [9.81, 3.597, 19.83], [5.68, 3.525, 23.527], [0.472, 8.774, 21.566], [2.87, 3.525, 23.579], [1.722, 5.275, 23.151], [8.121, 0.025, 23.576], [6.974, 8.774, 23.153], [8.946, 10.423, 16.138], [1.722, 1.773, 23.152], [1.032, 7.11, 16.212], [0.47, 5.276, 21.565], [9.798, 0.056, 19.877], [0.615, 8.827, 19.451], [4.601, 6.949, 19.915], [3.193, 1.777, 21.763], [8.444, 8.775, 21.762], [8.442, 5.276, 21.761], [8.44, 6.965, 18.29], [7.353, 1.811, 17.689], [3.746, 6.995, 15.634], [9.624, 8.739, 17.983], [8.121, 3.527, 23.579], [5.72, 1.767, 21.57], [2.672, 7.173, 17.397], [0.47, 1.767, 21.567], [3.285, 3.533, 18.31], [2.077, 5.141, 17.769], [6.973, 1.774, 23.154], [5.735, 8.626, 19.362], [3.23, 0.081, 18.327], [0.712, 5.317, 19.399], [0.715, 1.847, 19.472], [8.535, 3.538, 18.106], [4.307, 3.527, 22.056], [5.982, 1.736, 19.376], [2.87, 7.025, 23.577], [5.721, 8.773, 21.569], [1.769, 7.159, 19.291], [9.559, 0.026, 22.05], [6.973, 5.275, 23.154], [3.193, 8.776, 21.762], [0.43, 3.527, 23.521], [4.308, 7.027, 22.053], [5.68, 0.027, 23.525], [0.429, 0.026, 23.523], [9.829, 1.827, 18.006], [8.591, 0.185, 18.181], [7.071, 3.48, 19.588], [9.558, 7.026, 22.05], [6.18, 8.462, 14.769], [4.539, 1.758, 17.97], [6.562, 0.578, 14.502], [5.905, 6.337, 15.902], [6.96, 8.375, 17.606], [8.432, 1.644, 14.742], [6.421, 5.364, 13.986], [9.291, 10.427, 13.14], [7.87, 8.746, 15.744], [0.13, 6.204, 11.888], [4.542, 3.559, 19.9], [7.898, 0.426, 11.612], [4.188, 8.734, 17.956], [0.204, 8.928, 16.246], [10.006, 5.696, 15.218], [2.086, 1.839, 17.906], [8.902, 3.57, 15.885], [5.649, 4.241, 11.647], [2.755, 7.502, 13.441], [4.66, 5.122, 17.719]]}, "structure_after_r2SCAN": {"cell_angstrom": [10.5, 10.5, 29.0], "elements": "O O O O Si O O Si O O O Si O O Si O O Si O O O O O O O O O O Si O Si O Si O O Si O Si O O O O Si O Si O O Si O O Si Si Si O O Si O O O O O Si Si O Si Si O Si Si Si O O O O O O O O O O O Hf Hf O Hf Hf O O O O O O O O O O O O O Hf O Hf O Hf O O O Hf O O O O Hf O O O O O Hf O Hf O Hf Hf Hf Hf Hf Hf Hf Hf O O O Hf Hf O O Hf O O O Hf O Hf O O O Th O Th O O Mg Mg O Mg O Mg Th O O O Th O", "tags": "10111101010011110011001101001001100010001001010101010111000000010100100111211111222121211122212122222212121112221111221211211111212212222222111211111111111111111111", "positions_angstrom": [[4.9, 2.628, 9.347], [8.316, 8.392, 5.599], [6.935, 1.083, 9.994], [2.417, 0.97, 12.238], [1.87, 2.301, 11.486], [9.431, 4.898, 12.642], [6.318, 6.711, 5.421], [4.491, 3.734, 10.46], [1.421, 1.264, 5.675], [1.434, 9.7, 9.585], [6.534, 1.057, 6.1], [5.37, 5.598, 6.112], [4.462, 0.568, 10.717], [4.185, 5.173, 9.792], [9.964, 9.026, 13.102], [0.617, 2.993, 12.239], [9.181, 1.003, 5.741], [1.27, 0.757, 8.972], [6.636, 9.555, 12.178], [4.272, 9.959, 13.321], [0.269, 9.429, 5.875], [5.67, 9.144, 5.907], [9.413, 7.799, 12.068], [3.235, 7.572, 9.018], [2.613, 5.385, 7.716], [6.985, 6.548, 11.476], [7.86, 4.992, 8.277], [8.038, 2.604, 7.457], [6.015, 5.51, 12.341], [3.978, 0.631, 5.876], [2.709, 4.539, 6.331], [9.208, 6.314, 10.105], [2.269, 8.357, 10.083], [3.137, 3.019, 6.629], [5.168, 0.045, 8.173], [8.206, 8.943, 8.5], [1.184, 1.876, 10.075], [0.126, 0.5, 6.258], [1.202, 4.577, 5.739], [2.591, 0.856, 8.045], [1.514, 7.23, 10.924], [9.595, 8.329, 7.921], [6.825, 8.054, 6.182], [4.678, 6.296, 12.835], [2.78, 1.459, 6.544], [3.118, 3.304, 11.25], [8.992, 4.563, 5.937], [8.266, 7.373, 10.976], [10.44, 6.802, 5.947], [1.07, 9.063, 13.3], [10.389, 5.257, 6.42], [3.62, 10.427, 11.89], [3.793, 6.082, 8.556], [9.51, 8.324, 14.493], [9.503, 3.792, 10.232], [5.918, 9.726, 13.564], [3.939, 5.173, 5.444], [8.042, 10.459, 7.934], [7.034, 8.044, 7.811], [0.086, 0.824, 7.87], [4.993, 6.322, 7.513], [9.786, 8.22, 6.306], [7.77, 4.099, 6.927], [8.097, 8.737, 10.091], [9.235, 4.966, 9.146], [5.451, 1.051, 9.505], [6.305, 4.276, 6.269], [5.329, 0.082, 6.55], [9.563, 3.49, 11.868], [7.97, 1.132, 6.822], [10.423, 5.112, 8.054], [3.2, 8.954, 11.326], [9.845, 5.516, 17.43], [8.102, 6.896, 15.808], [5.617, 7.178, 23.08], [9.778, 7.142, 19.496], [1.805, 3.717, 19.308], [1.166, 5.976, 13.391], [4.487, 10.665, 19.463], [1.787, 9.382, 17.127], [8.38, 1.926, 21.318], [1.66, 8.923, 22.707], [4.246, 0.174, 21.607], [1.802, 0.206, 19.315], [9.494, 3.676, 21.607], [5.804, 5.412, 19.014], [5.658, 5.421, 21.124], [6.998, 7.185, 19.297], [6.972, 10.675, 19.159], [7.24, 5.414, 17.522], [8.059, 7.172, 23.133], [2.807, 0.174, 23.131], [3.131, 5.424, 21.319], [8.507, 2.383, 12.365], [0.366, 7.176, 23.079], [9.781, 3.765, 19.4], [5.617, 3.674, 23.082], [0.409, 8.922, 21.122], [2.808, 3.674, 23.135], [1.659, 5.424, 22.707], [8.058, 0.173, 23.131], [6.912, 8.923, 22.708], [8.983, 10.546, 15.779], [1.66, 1.922, 22.707], [1.17, 7.294, 15.745], [0.408, 5.424, 21.12], [9.75, 0.156, 19.455], [0.624, 9.004, 19.039], [4.532, 7.082, 19.409], [3.13, 1.925, 21.318], [8.382, 8.923, 21.318], [8.379, 5.425, 21.317], [8.427, 7.15, 17.92], [7.328, 1.925, 17.212], [3.81, 7.076, 15.38], [9.735, 8.837, 17.55], [8.058, 3.675, 23.134], [5.658, 1.916, 21.125], [2.707, 7.385, 17.065], [0.407, 1.915, 21.123], [3.248, 3.665, 17.86], [2.125, 5.342, 17.397], [6.91, 1.922, 22.709], [5.732, 8.842, 18.956], [3.219, 0.259, 17.873], [0.71, 5.475, 18.978], [0.674, 1.99, 19.02], [8.517, 3.67, 17.734], [4.245, 3.675, 21.611], [5.927, 1.908, 18.947], [2.808, 7.174, 23.132], [5.658, 8.922, 21.124], [1.734, 7.325, 18.917], [9.496, 0.175, 21.606], [6.91, 5.424, 22.709], [3.13, 8.924, 21.317], [0.367, 3.676, 23.076], [4.246, 7.176, 21.608], [5.618, 0.175, 23.08], [0.366, 0.174, 23.079], [9.768, 1.932, 17.61], [8.496, 0.217, 17.821], [7.032, 3.595, 19.182], [9.496, 7.175, 21.605], [6.149, 8.449, 14.56], [4.516, 1.907, 17.502], [6.497, 0.554, 14.344], [5.894, 6.229, 15.436], [7.202, 8.884, 17.385], [8.278, 1.798, 14.633], [6.732, 5.079, 13.741], [9.265, 10.431, 12.832], [7.855, 8.88, 15.432], [0.164, 6.165, 11.689], [4.485, 3.701, 19.467], [7.838, 0.423, 11.508], [4.259, 8.935, 17.519], [0.284, 9.104, 15.828], [9.965, 5.841, 14.948], [2.042, 1.989, 17.446], [8.895, 3.762, 15.602], [5.669, 4.138, 11.513], [2.729, 7.452, 13.348], [4.732, 5.074, 17.224]]}, "run_times": ["melt and quench of 2 cells with the learned potential PET-MAD, 64 runs (164 atoms): 2,047 to 6,307 s each on 4 vCPUs (AMD EPYC, Intel Xeon).", "r²SCAN relaxation, 128 runs (164 atoms): 174 to 1,179 s each on 16 vCPUs (AMD EPYC, Intel Xeon).", "HSE06 single point, 4 runs (164 atoms): 700 to 747 s each on 16 vCPUs (AMD EPYC)."]}